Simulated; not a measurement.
{"formula": "CuAl4", "space_group": "I4/m", "property": "plasma frequency and Fermi velocity", "method": {"name": "r²SCAN", "program": "The DFT code and BoltzTraP2 26.3.1", "known_error": "In our tests on 28 metals, its plasma frequencies missed the measured ones by 13% in the median and were mostly too high, most of all in the magnets Fe and FeSn, at 1.7 and 2.6 times the measured."}, "notes": ["BoltzTraP2 interpolated the bands from 395 irreducible k-points. The sums over the Fermi surface are at 300 K, without spin–orbit coupling. The plasma frequency is Drude's, unscreened. All electrons are taken to have one mean free path λ, which isn't calculated. Correlations that make electrons heavier are left out."], "structure": {"cell": {"a": 6.186, "c": 3.914}, "sites": [["Cu", "2a", 0, 0, 0], ["Al", "8h", 0.202, 0.3952, 0]], "relaxed_in": "r²SCAN", "starting_structure": "a calculated one from the Alexandria database"}, "values": {"plasma_frequency_eV": 9.71, "rms_fermi_velocity_1e5_m_per_s": 12.9, "resistivity_times_mean_free_path_1e-16_ohm_m2": 7.14, "lowest_plasma_frequency_eV": 9.31, "highest_plasma_frequency_eV": 10.45, "resistivity_times_mean_free_path_along_best_axis_1e-16_ohm_m2": 6.22, "resistivity_times_mean_free_path_along_worst_axis_1e-16_ohm_m2": 7.7}, "ground_state": {"method": "r²SCAN", "program": "dft", "energy_above_hull_meV_per_atom": 107, "magnetic_order": "none"}, "notes_on_the_results": {"notes": ["The plasma frequency is 9.31 eV in the ab plane and 10.45 along c, with a root mean square of 9.71. On their own k-mesh, these sums have 0.33 states per eV and atom at the Fermi level.", "The resistivity times λ is 7.70 × 10⁻¹⁶ Ω m² in the ab plane and 6.22 along c, with a harmonic mean of 7.14."]}, "run_times": {"this_property": ["r²SCAN single point with band energies, 3 runs (5 atoms, 640 k-points): from 9 s (bands at 168 k-points) to 10 s (bands at 320 k-points) on 4 vCPUs (Intel Xeon), summing to 29 s.", "BoltzTraP2, band interpolation and Boltzmann transport, 2 runs (5 atoms, 5 bands): 9 s (168 irreducible k-points) and 10 s (395 irreducible k-points) on 4 vCPUs (Intel Xeon).", "Together these used 3.2 vCPU-minutes."]}}